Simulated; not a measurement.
{"step": "CCHCH2CHCCHCO* → CHCCHCH2CHC* + CO*", "face": "Pt(111)", "about": "Part of a network of reactions for the thermal atomic layer deposition of Pt on itself. The slab was cut from the crystal at rev-vdW-DF2's lattice (a = 3.954 Å), and is 6.8 Å thick, with its lowest 50% of atoms held. In rev-vdW-DF2's tests of this slab with Cl, CO and an adatom, a finer k-mesh than the energies' moved an energy of adsorption by up to 0.02 eV (1.5%), a wider cell (where the site was the same) by 0.03 eV (1.7%), and more held layers by 0.04 eV (2.7%), where the percentages are of those energies' mean size.", "method": "Plane-wave PAW DFT in our DFT code. rev-vdW-DF2 made the structures and vibrations, from starts that learned potentials proposed, and r²SCAN+rVV10, optB88-vdW and RPBE are single points on those structures. optB88-vdW is close kin to rev-vdW-DF2, so their agreement shows little, and RPBE has no dispersion, so it binds large fragments too weakly. A star marks what is adsorbed. Each fragment is alone in its cell on a clean face, where a film that grows is crowded and rough. Energies are electronic, with no zero-point energy unless they say so. The slab is Pt76, with its lowest 38 atoms held, in a cell of 1.29 nm² by 25 Å, with a dipole correction. Its k-mesh is 2×2 shifted for structures and 3×3 shifted for energies, which are extrapolated from a Gaussian smearing of 0.2 eV. Each energy had a search for lower electronic states. rev-vdW-DF2's also tested for a magnet, and the other methods have spin only where it found one. Wavenumbers are with the slab held still, so by the reduced mass the stretch of a bond to one of its atoms is too low, by up to about half where that atom is much the lighter. Reactants and products are each at their lowest found, and apart, from runs that aren't among those timed here. Atoms count as bonded within 1.22 times the sum of their covalent radii plus 0.1 Å, and hollows of different stacking aren't told apart.", "search": "The learned potential PET-MAD began 18 scans and 40 guesses with the bonds half made, and refined the lowest, which it also tried at 24 other places. Another learned potential climbed from 32 copies of the lowest tops. DFT tried 2 of the lowest paths, and a lower one may exist. Moves between sites and conformers are taken to be faster than the step. One calculator jumped between all these structures, which is the likely cause of any warning on its trajectory's energy.", "known_errors": ["Against 15 barriers of small molecules on Ru, Rh, Ir and NiAl, derived from measurements (three are those of functionals that match molecular beams, one of them RPBE), the mean absolute error was 0.41 eV (46% of the mean size) in rev-vdW-DF2, 0.50 (55%) in r²SCAN+rVV10, 0.35 (39%) in optB88-vdW and 0.16 (18%) in RPBE. On average rev-vdW-DF2 put the 7 from the gas 0.56 eV (77%) too low, the 5 splittings on the surface 0.29 eV (31%) too low and the 3 recombinations 0.28 eV (22%) too high. In rev-vdW-DF2, 29 differences between them of over 0.2 eV (0.87 on average) were 58% off, and 86% had the right sign. So rev-vdW-DF2 missed our pass mark (0.2 eV and 25%, with differences under 50% off and 85% right in sign). RPBE met it. Trends between faces are barely tested. No measured case had a halogen, a precursor or a large ligand, or was on Mo or a silicide.", "A random 162 steps were searched again on PET-MAD alone, about three times as hard and from another seed. In rev-vdW-DF2 its top was over 0.1 eV lower (about 14% of a typical barrier) in 24, and that much higher in 11. Only 10 of the lower ones were converged saddles that lead to the products, and those were at most 0.5 eV lower.", "As a test of the program alone, VASP made r²SCAN+rVV10 single points on the same structures for 1099 steps of smaller fragments without spin. Its barriers differed from our DFT code's by a mean 0.004 eV (0.6% of their mean size), and by at most 0.03."], "outcome": "The top is a saddle that was converged on DFT's forces, with a negative curvature along its mode. DFT relaxations from its two sides gave the structures before and after it. Those could stop at 0.05 eV/Å, so either may be a shelf and no true minimum.", "top_above_the_reactants_eV": {"rev-vdW-DF2": 1.11, "r²SCAN+rVV10": 1.13, "optB88-vdW": 1.09, "RPBE": 1.09, "range": "0.04 eV, 4% of their mean size (0.04 eV without RPBE)"}, "reaction_energy_eV": {"rev-vdW-DF2": -0.3, "r²SCAN+rVV10": -0.38, "optB88-vdW": -0.25, "RPBE": -0.31, "range": "0.13 eV, 42% of their mean size (0.13 eV without RPBE)", "signs": "agree"}, "rates": {"about": "By transition-state theory, at kT/h over the highest in free energy of the top and the two sides, with no tunnelling, diffusion or count of equivalent paths. Where two fragments meet, a constant is per site, and is to be multiplied by both coverages. The adsorbate's atoms vibrate harmonically on a rigid slab, with imaginary modes and those under 50 cm⁻¹ raised to that, which understates the entropy of what is loosely bound.", "°C": [200, 300, 400], "forward": {"rev-vdW-DF2_zero_point_change_to_the_top_eV": -0.09, "rev-vdW-DF2_prefactor_over_the_top_at_300_°C_per_s": "3.6e+13", "log10_rate_constant_per_s": {"rev-vdW-DF2": [2.6, 4.6, 6.0], "r²SCAN+rVV10": [2.4, 4.4, 5.9], "optB88-vdW": [2.8, 4.8, 6.2], "RPBE": [2.8, 4.7, 6.1], "range": [0.4, 0.4, 0.3], "range_without_RPBE": [0.4, 0.4, 0.3]}}, "backward": {"rev-vdW-DF2_zero_point_change_to_the_top_eV": -0.01, "rev-vdW-DF2_prefactor_over_the_top_at_300_°C_per_s": "2.2e+13", "log10_rate_constant_per_s": {"rev-vdW-DF2": [-1.7, 1.0, 2.8], "r²SCAN+rVV10": [-2.7, 0.2, 2.1], "optB88-vdW": [-0.9, 1.6, 3.4], "RPBE": [-1.5, 1.1, 3.0], "range": [1.8, 1.4, 1.3], "range_without_RPBE": [1.8, 1.4, 1.3]}}}, "in_rev-vdW-DF2": {"apart": {"CCHCH2CHCCHCO*": "C to 3 Pt; C to 1 Pt (×4); C to 2 Pt", "CHCCHCH2CHC*": "C to 3 Pt; C to 1 Pt (×2); C to 2 Pt (×2)", "CO*": "C to 3 Pt"}, "along_the_path": {"before": {"eV_against_the_top_on_the_structures_mesh": -1.1, "parting_C10–C12_Å": 1.5, "bonded": "C to 3 Pt; C to 1 Pt (×4); C to 2 Pt"}, "top": {"eV_against_the_top_on_the_structures_mesh": 0.0, "parting_C10–C12_Å": 2.23, "bonded": "C to 3 Pt (×2); C to 1 Pt (×4)"}, "after": {"eV_against_the_top_on_the_structures_mesh": -0.6, "parting_C10–C12_Å": 3.13, "bonded": "C to 3 Pt; C to 1 Pt (×3); C to 2 Pt (×2)"}}, "at_the_top": {"bonds_to_the_slab_Å": {"C1–Pt(s)": [1.96, 2.0, 2.12], "C2–Pt(s)": [2.19], "C7–Pt(s)": [2.13], "C9–Pt(s)": [2.06, 2.42, 2.49], "C10–Pt(s)": [2.0], "C12–Pt(s)": [1.89]}, "own_bonds_Å": {"C1–C2": 1.41, "C2–C4": 1.51, "C4–C7": 1.52, "C7–C9": 1.46, "C9–C10": 1.38, "C12–O13": 1.16}, "bader_charge_e": -0.28, "bader_charges_e": {"C1": -0.24, "C2": -0.03, "C4": 0.07, "C7": -0.02, "C9": -0.13, "C10": -0.13, "C12": 1.02, "O13": -1.09}, "work_function_eV": {"clean": 5.95, "with_it": 5.06}, "d_band_centre_of_the_bonded_atoms_when_clean_eV": -2.18, "largest_move_of_a_slab_atom_Å": 0.22, "wavenumbers_cm-1": "456i 54 98 188 212 274 316 339 359 415 418 432 444 458 475 566 602 710 743 824 856 883 936 961 995 1085 1174 1175 1238 1294 1352 1368 1404 1932 2860 2960 2983 3027 3061", "structure_Å": "C1 0.00 0.00 1.15; C2 -0.68 0.81 2.09; H3 -0.09 1.59 2.59; C4 -1.92 0.38 2.83; H5 -1.62 0.01 3.83; H6 -2.55 1.27 3.00; C7 -2.76 -0.70 2.17; H8 -3.67 -0.91 2.75; C9 -2.08 -1.90 1.68; C10 -2.45 -3.21 1.92; H11 -2.94 -3.65 2.80; C12 -0.56 -4.40 2.05; O13 -0.31 -4.62 3.16; Pt(s) 1.66 0.13 0.11; Pt(s) -0.69 -1.61 0.19; Pt(s) -1.12 1.41 0.03; Pt(s) -3.33 -0.39 0.14; Pt(s) -3.07 -3.38 0.03; Pt(s) -0.34 -4.45 0.17"}}, "run_times": ["a search for a fragment's poses with the learned potential PET-MAD (89 atoms): 893 s on 16 vCPUs (AMD EPYC).", "a search for a step's saddles with the learned potential PET-MAD (89 atoms): 1,485 s on 16 vCPUs (Intel Xeon).", "rev-vdW-DF2 search for a saddle and its ends in our DFT code, with the learned potential PET-MAD choosing the steps (89 atoms): 904 s on 16 vCPUs (AMD EPYC).", "rev-vdW-DF2 relaxation of a slab in our DFT code (76 atoms): 85 s on 16 vCPUs (Intel Xeon).", "rev-vdW-DF2 single point on a slab in our DFT code, with a search for lower electronic states, 3 runs (76 to 89 atoms): 26 to 644 s each on 16 vCPUs (AMD EPYC).", "r²SCAN+rVV10 single point on a slab in our DFT code, with a search for lower electronic states, 2 runs (76 to 89 atoms): 201 to 334 s each on 16 vCPUs (AMD EPYC).", "optB88-vdW single point on a slab in our DFT code, with a search for lower electronic states, 2 runs (76 to 89 atoms): 106 to 184 s each on 16 vCPUs (AMD EPYC, Intel Xeon).", "RPBE single point on a slab in our DFT code, with a search for lower electronic states, 2 runs (76 to 89 atoms): 88 to 136 s each on 16 vCPUs (Intel Xeon).", "searches for saddles and their ends with a learned potential, and not DFT (89 atoms): 34 s on one shared H100.", "rev-vdW-DF2 force constants of an adsorbate by finite differences in our DFT code, 3 runs (89 atoms): 557 to 866 s each on 16 vCPUs (AMD EPYC, Intel Xeon)."]}